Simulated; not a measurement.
{"formula": "C6H3Cl2OTl", "space_group": "P2_1/c", "property": "point defect", "of": {"defect": "C vacancy", "site": ["C", "4e", 0.4622, 0.194, 0.6004]}, "method": {"name": "HSE06 supercell at one k-point, with the atoms held where r²SCAN+rVV10 left them after a search in PBEsol, and corrected for its size", "program": "VASP 6.6.1, with our DFT code for the band gap and the permittivities, and pydefect 0.10.1 for the correction"}, "notes": ["Only the nearest neighbours are listed, so longer bonds may be left out.", "The remaining notes are on the crystal's structure and ground state.", "The gap in r²SCAN+rVV10 is typically 20 to 30% too narrow, by our tests.", "With spin–orbit coupling a gap in r²SCAN+rVV10 is usually too narrow, so it needn't be nearer the real one than the gap without."], "caution": "Some of these results are doubtful; see the notes after them.", "values": {"host_band_gap_eV": 3.78, "stable_charges": [1, 0], "further_charges_may_be_stable": true, "transition_levels": [{"charges": "+1/0", "above_valence_band_eV": 0.39, "below_conduction_band_eV": 3.4}]}, "structure": {"cell": {"a": 3.808, "b": 19.86, "c": 9.657, "beta": 94.3}, "sites": [["Tl", "4e", 0.24, 0.0747, 0.0988], ["H", "4e", 0.1439, 0.6797, 0.5725], ["H", "4e", 0.2098, 0.1124, 0.4858], ["H", "4e", 0.4064, 0.2311, 0.5197], ["C", "4e", 0.2848, 0.6643, 0.6691], ["C", "4e", 0.3582, 0.7107, 0.7741], ["C", "4e", 0.3549, 0.1275, 0.5816], ["C", "4e", 0.3863, 0.5963, 0.6866], ["C", "4e", 0.4293, 0.0803, 0.6851], ["C", "4e", 0.4622, 0.194, 0.6004], ["O", "4e", 0.3197, 0.5519, 0.5871], ["Cl", "4e", 0.2097, 0.7068, 0.2471], ["Cl", "4e", 0.282, 0.5021, 0.1583]], "relaxed_in": "r²SCAN+rVV10", "starting_structure": "a measured one from the Crystallography Open Database"}, "ground_state": {"method": "r²SCAN+rVV10", "program": "our DFT code", "energy_above_hull_meV_per_atom": 339, "magnetic_order": "none"}, "notes_on_the_results": {"notes": ["Charges from +2 to −2 were calculated, in a supercell of 156 atoms whose images lie 10.6 Å apart. There, at one mean-value k-point, away from Γ, VASP relaxed ten defect structures with PBEsol, and then, with r²SCAN+rVV10, the best at each charge that the defect held. A relaxation stops, often at its first step in the second functional, once it is predicted to gain under 4 meV more in the first or 8 meV in the second, and that gain is counted. One that runs out of steps may have up to 50 meV left. The size correction (after Kumagai and Oba) uses a static permittivity taken as 4.3 to 5.6 by axis. In our DFT code's perturbation theory with r²SCAN a polar vibration is too near zero in frequency to fix the permittivity, and that vibration is taken as real and very soft. Of three sites it is on the one that is lowest at a charge of 0, by 0.01 and 0.24 eV in PBEsol. Its other charges were started only there, and on another site its levels may differ. Of the six sites that C has, only three were calculated.", "VASP then ran HSE06 on four of the defect's structures and on the perfect cell, with the atoms held. Those are the states that were stable in r²SCAN or might become so, and the hybrid hasn't tested any other charge. The valence-band top is the perfect cell's highest level, moved by r²SCAN's step from its k-point to the true top, and the gap of 3.8 eV is HSE06's by our DFT code. These values leave out spin–orbit coupling, which narrows the ground state's gap by 0.20 eV.", "The study in r²SCAN has these doubts. At a charge of −2, but for the move of the conduction-band bottom to HSE06's, electrons are bound hardly more deeply than in the perfect crystal, if at all, and may lie on the host. So that charge isn't counted. A separate search, for the crystal's doping limits, found this defect lower, with a formation energy at the valence-band top of 2.31 eV at a charge of −1 and 5.41 eV at −2, though perhaps on another site. So a stable charge or a level may be missing or wrong here. Whether a charge more negative than 0 is stable isn't known, since that turns on an energy that this method can't give. The hybrid ran only on its structures, so a level beside a charge of −2 isn't settled here either.", "As the Fermi level rises through the gap, the defect's charge seems to go from +1 to 0. (+1/0) lies 0.39 eV above the valence-band top and 3.40 eV below the conduction-band bottom. No negative state was found to be stable in the gap (though the crossing (0/−2) lies only 0.09 eV inside the conduction band).", "Counting from the valence-band top, the study from r²SCAN+rVV10's energies, in the same gap, has (+1/0) at 0.43 eV; (0/−2) at 3.73 eV. Not all of that study's levels are settled.", "At a charge of 0, one H atom nearby moves 1.9 Å, into the empty site, and then has 1 C at 1.10 Å, while one other H atom moves 1.5 Å towards the site, and 3 atoms have between them formed 1 C–H bond of 1.10 Å and 1 C–C bond of 1.50 Å. At a charge of +1, with one unpaired electron and 48% of the atoms' spin on one C, one H atom nearby moves 1.7 Å, into the empty site, and then has 1 C at 1.10 Å, while one other H atom moves 1.6 Å towards the site, and 3 atoms have between them formed 1 C–H bond of 1.10 Å and 1 C–C bond of 1.50 Å.", "In the study in r²SCAN, the last hole at a charge of +1 is bound hardly more deeply, if at all, than one that traps itself in the perfect crystal, which gains 0.31 eV with its self-interaction avoided. So it may belong or pass to the host, and that charge may not be stable. In such a compound of Tl, HSE06's gap may be too wide as well as too narrow, and the levels' depths err with it."], "on_the_method": {"known_error": "This sort of defect wasn't checked systematically, but donors' levels deeper than 0.1 eV were 0.3 eV from measured ones on average, and anion vacancies' 0.5 eV."}}, "run_times": {"this_property": ["Our DFT code, r²SCAN single point, 2 runs (52 atoms): 10 s (16 k-points) and 22 s (54 k-points) on 16 vCPUs (AMD EPYC).", "Our DFT code, r²SCAN single point with band energies, 4 runs (52 atoms): from 15 s (28 k-points, bands at 4 k-points) to 24 s (16 k-points, bands at 48 k-points) on 16 vCPUs (AMD EPYC), summing to 81 s.", "Our DFT code, HSE06 single point with band energies (52 atoms, 10 k-points, bands at 5 k-points): 3.8 min on 32 vCPUs (AMD EPYC).", "Our DFT code, r²SCAN DFPT Γ-point phonons, permittivity and Born charges with their ground state (52 atoms, 16 k-points, further k-points of its own for the field's response): 4.2 min on 16 vCPUs (AMD EPYC).", "pydefect, finite-size charge corrections, 14 runs: 2 to 5 s each on 4 vCPUs, summing to 45 s.", "Its runs, timed or not, include those on the perfect crystal, and the semilocal search for the defect's structures."]}}